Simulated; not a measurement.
{"guest": "Si", "face": "hexagonal MoSi₂(10-11)", "about": "Si in place of Mo, from the face inwards. That bears on whether it gathers at the face of a growing film of MoSi2, or is buried in it. The face was cut from the crystal with a = 4.61, c = 6.60 Å, with Si outermost.", "method": "Plane-wave PAW DFT in VASP 6.6.1, with its usual datasets at 450 eV. rev-vdW-DF2 made the structures, from the proposals of the learned potential PET-MAD. RPBE, BEEF-vdW and r²SCAN+rVV10 are single points on those, with all lengths scaled to each one's own lattice. The face is an ideal one, in a small cell with no other defect, and energies are electronic unless they say otherwise. The slab is Mo18Si40, 10.2 Å thick with its lowest 18 atoms held, in a cell of 0.71 nm² by 23.8 Å. Its k-mesh is 3×3 for structures and 4×4 shifted for energies, which are extrapolated from a Gaussian smearing of 0.2 eV, and have a dipole correction. The slab's runs have no spin, and each state was tested for a magnet from one start in rev-vdW-DF2. Against rev-vdW-DF2's, lengths are +0.5% in RPBE, +0.0% in BEEF-vdW, -0.5% in r²SCAN+rVV10. The guest is counted from solid Si, and the atom that it replaces from solid Mo, which needn't be in equilibrium with this compound.", "search": "One Mo atom was replaced in each of 4 of its planes. At each site, PET-MAD relaxed 32 starts up to 1.5 Å off the site, and DFT the lowest one or two that stayed within 2.4 Å of it and left the other atoms on theirs. Any structure in which whole planes of the film had slid was set aside, even if lower, since these values are for the unfaulted film. The guest may be lower between the atoms, on top of the face, or where a neighbour has filled the site, none of which is sought here, and nor is any barrier.", "known_errors": ["Our check against measurements, mostly quoted ones, had only lone atoms in pure metals, with no halogen and only two on a lattice site. It added the interstitials' zero-point energies. For the deepest H's energy against the enthalpy of solution in the bulk, in 14 cases (H), rev-vdW-DF2 was off by a mean 0.11 eV (24% of their mean size), and by 21% in the changes between them, which met our mark. The first figure is 42% in RPBE, 52% in BEEF-vdW and 23% in r²SCAN+rVV10. For the face's state against the deepest, beside the enthalpy of segregation, in 15 cases (C, S, Si and H), rev-vdW-DF2 was off by a mean 0.29 eV (23% of their mean size), and by 56% in the changes between them, which missed our mark. The first figure is 25% in RPBE, 25% in BEEF-vdW and 30% in r²SCAN+rVV10. Those on a lattice site were off by 0.70 eV (50%) and 0.75 eV (79%), against measurements that we had marked beforehand as weak.", "In random samples, the differences between a case's states and tops moved by a mean 0.01 eV (1% of their mean size) and at most 0.10 eV, in 174 cases, with two more k-points each way in rev-vdW-DF2. Lone atoms' formation energies then moved by a mean 0.01 eV (1% of their mean size) and at most 0.14 eV, in 171 cases. The Bader charges' grid wasn't tested.", "Our DFT code, a second code with its own datasets, differed on the energies between states and tops by a mean 0.02 eV (1% of their mean size) and at most 0.14 eV, in 122 cases, and in r²SCAN+rVV10 by a mean 0.02 eV (1% of their mean size) and at most 0.15 eV, in 122 cases. It didn't repeat the formation energies.", "On lattice sites, a larger slab moved those differences in rev-vdW-DF2 by a mean 0.11 eV (13% of their mean size) and at most 0.53 eV, in 18 cases, and the formation energies by a mean 0.09 eV (5% of their mean size) and at most 0.59 eV, in 20 cases.", "Between the atoms, a larger slab moved those differences in rev-vdW-DF2 by a mean 0.08 eV (4% of their mean size) and at most 0.37 eV, in 9 cases, and the formation energies by a mean 0.05 eV (4% of their mean size) and at most 0.20 eV, in 9 cases.", "With three times the starts, on the same potential, 1 of 119 states and 1 of 15 tops were new or over 0.05 eV lower."], "sites": [{"site_under_the_outermost_atoms_Å": 1.2, "the_guest_lies": "beside or over the vacancy, rather than in it", "formation_energy_eV": {"rev-vdW-DF2": 2.23, "RPBE": 2.29, "BEEF-vdW": 2.37, "r²SCAN+rVV10": 2.5, "range": "0.27 eV, 12% of their mean size", "signs": "agree"}, "energy_over_that_at_4.6_Å_eV": {"rev-vdW-DF2": -1.89, "RPBE": -1.81, "BEEF-vdW": -1.88, "r²SCAN+rVV10": -2.07, "range": "0.26 eV, 14% of their mean size", "signs": "agree"}, "in_rev-vdW-DF2": {"move_off_the_site_Å": 1.09, "height_over_the_clean_face's_outermost_atoms_Å": -0.51, "nearest_neighbours_Å": {"Si": [2.42, 2.51, 2.54, 2.79], "Mo": [2.75]}, "bader_charge_e": 0.0, "largest_move_of_a_film_atom_Å": 0.71, "it_and_its_neighbours_Å": "Si 0.00 0.00 -0.51; Si -0.52 -2.26 0.16; Si 0.88 -1.51 -2.32; Si -1.59 1.93 -0.08; Mo 2.49 0.33 -1.62; Si 1.32 2.46 -0.58"}}, {"site_under_the_outermost_atoms_Å": 1.7, "the_guest_lies": "beside or over the vacancy, rather than in it", "formation_energy_eV": {"rev-vdW-DF2": 1.95, "RPBE": 2.05, "BEEF-vdW": 2.21, "r²SCAN+rVV10": 2.22, "range": "0.27 eV, 13% of their mean size", "signs": "agree"}, "energy_over_that_at_4.6_Å_eV": {"rev-vdW-DF2": -2.17, "RPBE": -2.05, "BEEF-vdW": -2.05, "r²SCAN+rVV10": -2.35, "range": "0.30 eV, 14% of their mean size", "signs": "agree"}, "in_rev-vdW-DF2": {"move_off_the_site_Å": 1.8, "height_over_the_clean_face's_outermost_atoms_Å": -0.1, "nearest_neighbours_Å": {"Si": [2.38, 2.5, 2.67, 2.68], "Mo": [2.6]}, "bader_charge_e": 0.08, "largest_move_of_a_film_atom_Å": 0.41, "it_and_its_neighbours_Å": "Si 0.00 0.00 -0.10; Si 0.72 -2.25 -0.40; Si 1.79 1.75 -0.08; Mo -2.29 0.67 -1.14; Si -0.58 2.57 -0.54; Si -1.00 -1.29 -2.22"}}, {"site_under_the_outermost_atoms_Å": 2.4, "the_guest_lies": "in the site", "formation_energy_eV": {"rev-vdW-DF2": 3.18, "RPBE": 3.14, "BEEF-vdW": 3.24, "r²SCAN+rVV10": 3.48, "range": "0.34 eV, 10% of their mean size", "signs": "agree"}, "energy_over_that_at_4.6_Å_eV": {"rev-vdW-DF2": -0.94, "RPBE": -0.97, "BEEF-vdW": -1.01, "r²SCAN+rVV10": -1.09, "range": "0.15 eV, 15% of their mean size", "signs": "agree"}, "in_rev-vdW-DF2": {"move_off_the_site_Å": 0.45, "height_over_the_clean_face's_outermost_atoms_Å": -2.56, "nearest_neighbours_Å": {"Si": [2.45, 2.45, 2.49, 2.52, 2.62, 2.65, 2.68, 2.72, 2.97], "Mo": [2.8, 2.8]}, "bader_charge_e": -0.06, "largest_move_of_a_film_atom_Å": 0.48, "it_and_its_neighbours_Å": "Si 0.00 0.00 -2.56; Si -0.13 2.25 -3.50; Si 1.29 0.03 -4.65; Si 2.45 0.32 -2.24; Si -1.29 -0.57 -0.47; Si 1.07 -0.16 -0.18; Si -2.64 0.07 -2.77; Si -1.31 -1.91 -3.90; Si 1.15 -2.34 -3.34; Mo 0.98 2.29 -1.30; Mo -1.24 0.51 -5.02; Si -1.47 1.88 -0.78"}}, {"site_under_the_outermost_atoms_Å": 4.6, "the_guest_lies": "in the site", "formation_energy_eV": {"rev-vdW-DF2": 4.12, "RPBE": 4.11, "BEEF-vdW": 4.25, "r²SCAN+rVV10": 4.57, "range": "0.46 eV, 11% of their mean size", "signs": "agree"}, "in_rev-vdW-DF2": {"move_off_the_site_Å": 0.66, "height_over_the_clean_face's_outermost_atoms_Å": -4.2, "nearest_neighbours_Å": {"Si": [2.42, 2.5, 2.5, 2.57, 2.61, 2.72, 2.86, 2.86], "Mo": [2.69, 2.8]}, "bader_charge_e": -0.04, "largest_move_of_a_film_atom_Å": 0.33, "it_and_its_neighbours_Å": "Si 0.00 0.00 -4.20; Si -1.20 1.86 -3.24; Si -2.16 -1.19 -4.57; Si 2.12 1.32 -4.03; Si 0.33 2.03 -5.74; Si -1.16 -0.74 -1.99; Mo 0.73 0.95 -1.80; Si 2.12 -0.99 -2.81; Mo -2.10 1.21 -5.60; Si 0.23 -2.74 -3.42; Si -0.80 -0.79 -6.83"}}], "run_times": ["rev-vdW-DF2 single points on a crystal at several volumes in VASP, 3 runs (1 to 9 atoms): 353 to 502 s each on 16 vCPUs (AMD EPYC, Intel Xeon).", "RPBE single points on a crystal at several volumes in VASP, 3 runs (1 to 9 atoms): 23 to 166 s each on 16 vCPUs (AMD EPYC, Intel Xeon).", "BEEF-vdW single points on a crystal at several volumes in VASP, 3 runs (1 to 9 atoms): 395 to 733 s each on 16 vCPUs (AMD EPYC).", "r²SCAN+rVV10 single points on a crystal at several volumes in VASP, 3 runs (1 to 9 atoms): 94 to 584 s each on 16 vCPUs (AMD EPYC).", "a search with the learned potential PET-MAD, 5 runs (58 atoms): 49 to 113 s each on 16 vCPUs (AMD EPYC).", "rev-vdW-DF2 relaxation of a slab in VASP, with the learned potential PET-MAD choosing the steps, 11 runs (58 atoms): 481 to 1,448 s each on 16 vCPUs (AMD EPYC, Intel Xeon).", "rev-vdW-DF2 single point on a slab in VASP, with Bader's charges by critic2, 6 runs (58 atoms): 363 to 637 s each on 16 vCPUs (AMD EPYC, Intel Xeon).", "RPBE, BEEF-vdW and r²SCAN+rVV10 single points on a slab in VASP, 5 runs (58 atoms): 1,591 to 5,086 s each on 16 vCPUs (AMD EPYC).", "rev-vdW-DF2 test for spin in VASP, 5 runs (58 atoms): 843 to 1,197 s each on 16 vCPUs (AMD EPYC, Intel Xeon)."]}